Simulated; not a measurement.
{"formula": "Cs5As2Cl2", "space_group": "Cmce", "property": "band gap", "method": {"name": "HSE06, without phonons or spin–orbit coupling", "program": "dft", "known_error": "We have no test on such magnets, and in our tests on 44 magnetic insulators of 3d metals HSE06 missed the measured gap by 0.7 eV on average."}, "notes": ["Whether the gap is direct is judged in the zone of the magnetic cell, which is twice as large as the crystal's primitive cell and folds its bands.", "The remaining notes are on the crystal's structure and ground state.", "r²SCAN+rVV10 can choose the wrong magnetic order, or give one to a crystal that really has none."], "structure": {"cell": {"a": 18.199, "b": 8.901, "c": 8.928}, "sites": [["Cs", "4a", 0, 0, 0], ["Cs", "16g", 0.1446, 0.1755, 0.3266], ["As", "8f", 0, 0.095, 0.595], ["Cl", "8d", 0.2027, 0, 0]], "relaxed_in": "r²SCAN+rVV10", "starting_structure": "a calculated one from the Alexandria database"}, "values": {"band_gap_eV": 0.78, "gap_type": "indirect, but nearly direct", "least_direct_gap_eV": 0.8, "sizes_of_the_largest_moments_within_atomic_spheres_μB": {"As": 0.14}}, "ground_state": {"method": "r²SCAN+rVV10", "program": "dft", "energy_above_hull_meV_per_atom": 16, "band_gap_eV": 0.34, "magnetic_order": "antiferromagnetic"}, "run_times": {"this_property": ["HSE06 single point with band energies (36 atoms, 4 k-points, bands at 10 k-points, spin-polarised): 3.8 min on 32 vCPUs (Intel Xeon)."]}}